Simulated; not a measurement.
{"formula": "CaVNiP2", "space_group": "I-4m2", "property": "optical response and colour of a metal", "method": {"name": "r²SCAN", "program": "dft", "known_error": "In our tests on 21 metals, its reflectance near 633 nm missed the measured one by 4 percentage points in the median, but by 19 to 28 in copper, TiN and AuAl₂, and in an earlier test by 38 in VN."}, "notes": ["The spectrum is that of independent particles, without local fields or spin–orbit coupling. The free electrons' damping isn't calculated, but taken as 0.1 eV. The transitions between bands are smeared by 0.1 eV, and their lifetimes, which would smooth peaks and dips, are left out.", "A reflectance is a flat surface's at normal incidence, and the colour is that of its mirror reflection in daylight. They and ε are means over polarisations. The film is free-standing and has that mean ε, and the sunlight is AM1.5G. The sphere is far smaller than the wavelength, and a value for a range is a mean over photon energy.", "These are the figures of the magnetic order that is given, and can change much with that order. The plasma energy and colour can be far off if the moments are false.", "The lowest plasmon is taken as the first energy at which ε₁ rises through zero with an ε₂ under 2, or under 5 if that zero is sharp. The strongest peak of energy loss can lie far higher. Over 8 eV ε₁ often grazes zero, so the plasmon can be many eV wide, and another zero could have counted. Its energy hasn't been tested against measurement.", "The remaining notes are on the crystal's structure and ground state.", "r²SCAN can give a metal moments that are too large, or that the real one lacks, and can choose the wrong order."], "caution": "The crystal's structure or ground state is in some doubt; see the notes after the results.", "values": {"unscreened_plasma_energy_of_free_electrons_eV": 2.21, "least_unscreened_plasma_energy_over_polarisations_eV": 2.12, "polarisation_of_plasmon_and_onset": "none, as they are those of the mean ε", "lowest_plasmon_eV": 18.03, "interband_onset_eV": null, "reflectance_percent": {"450 nm": 36, "550 nm": 45, "633 nm": 46, "650 nm": 44}, "permittivity_at_633_nm": {"ε1": 7.6, "ε2": 17}, "interband_ε2": {"0.5 eV": 14, "0.75 eV": 17, "1 eV": 18, "1.25 eV": 16, "1.5 eV": 17, "2 eV": 17, "3 eV": 8.8, "5 eV": 9.8}, "colour_CIELAB": {"L*": 73, "a*": 0, "b*": 9, "C*": 9}, "sunlight_absorbed_by_an_opaque_piece_percent": 56, "daylight_through_a_10_nm_film_percent": 32, "width_of_hyperbolic_range_eV": 0.0, "absorption_of_a_small_sphere_in_water_um2_per_um3": {"400 to 700 nm": 17, "700 to 1350 nm": 5.3}, "mean_interband_ε2_from_800_to_2500_nm": 17}, "structure": {"cell": {"a": 3.841, "c": 11.228}, "sites": [["Ca", "2a", 0, 0, 0], ["V", "2c", 0, 0.5, 0.25], ["Ni", "2d", 0, 0.5, 0.75], ["P", "4e", 0, 0, 0.3619]], "relaxed_in": "r²SCAN", "starting_structure": "a calculated one from the Alexandria database"}, "ground_state": {"method": "r²SCAN", "program": "dft", "energy_above_hull_meV_per_atom": 41, "magnetic_order": "ferromagnetic", "kind_of_order_is_decided_in_this_method": false}, "notes_on_the_results": {"notes": ["The free electrons' plasma energy is 2.21 eV (2.2 across c and 2.1 along c). The mean ε₁ first rises through zero at 0.40 eV, but with an ε₂ of 20 that is too damped to count as a plasmon. The lowest zero that is sharp, or has little loss, is the plasmon at 18.03 eV. By axis, the lowest plasmons are: none under 8 eV (a zero at 0.41 eV is too damped) across c and 7.38 eV (a zero at 0.40 eV is too damped) along c.", "Up to 8 eV, the mean ε₂ of the transitions between bands has local peaks of 18 at 0.9 eV and 9.9 at 5.0 eV. It is already over 1 at 0.3 eV, the lowest energy that is looked at, so no onset is given. A clear window, in which it stays under 1 just above the plasmon, is looked for only where the plasmon lies under 5 eV.", "The absorption of a small sphere of it in water has no strong, clear peak between 0.5 and 5 eV, but rises to 45 μm² per μm³ by 5 eV. The sphere's plasmon needs ε₁ near −3.5 and a small ε₂.", "From 6.37 eV to 7.37 eV, ε₁ is negative for one polarisation and positive for another, and that is the widest of several such stretches. But to count as hyperbolic it has to be larger in size than ε₂ in both, and no such range is 0.05 eV wide. Within that stretch it comes nearest at 6.98 eV, where ε is 1.7 + 4.7i across c and −1.5 + 4.2i along c.", "The remaining notes are on the crystal's structure and ground state.", "The magnetic order is undecided, since the lowest states are too close to rank with confidence."]}, "run_times": {"this_property": ["r²SCAN single point with independent-particle optics (5 atoms, 972 k-points, 486-point k-mesh for the optics, 69 bands, k·p interpolation between the k-points, spin-polarised): 92 s on 4 vCPUs (AMD EPYC)."]}}